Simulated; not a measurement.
{"formula": "Cu2In3", "space_group": "P-3m1", "property": "relaxed structure and formation energy", "method": {"name": "r²SCAN", "program": "dft", "known_error": "On alloys and other crystals with few anions or none in our tests, it missed measured formation enthalpies by 0.05 eV per atom and volumes by 1.5% on average. Its competing phases and elements may have used any of our builds. Put on one zero, their energies agreed within 0.13 meV per atom in nine of ten, but about one magnetic run in fifty ended in another state."}, "notes": ["A learned potential took the relaxation's first steps, and DFT finished it. No distortion of lower symmetry was looked for, except any that an order of spins or orbitals brings, so the crystal may be unstable against one.", "The hull is built from a list of measured and predicted phases of these elements, in the same method. Most of those were relaxed by a learned potential and then loosely by DFT, which in a few left the potential's cell as it was.", "In our tests the cohesive energies of 22 transition metals missed by 0.4 eV per atom on average, and a compound carries its elements' errors in proportion.", "The states at the Fermi level are averaged over about 0.1 eV.", "A label such as In1 counts that element's sites, in the structure's order.", "The formation energy is relative to fcc Cu and tetragonal In.", "Our list of phases has no other structure of this formula, so none was compared."], "structure": {"cell": {"a": 4.505, "c": 5.481}, "sites": [["Cu", "2d", "1/3", "2/3", 0.1538], ["In", "1a", 0, 0, 0], ["In", "2d", "1/3", "2/3", 0.6483]], "relaxed_in": "r²SCAN", "before_relaxation": {"source": "a calculated one from the Alexandria database", "space_group": "P-3m1", "cell": {"a": 4.554, "c": 5.626}, "sites": [["Cu", "2d", "1/3", "2/3", 0.1562], ["In", "1a", 0, 0, 0], ["In", "2d", "1/3", "2/3", 0.6498]]}}, "values": {"formation_energy_eV_per_atom": 0.014, "energy_above_hull_meV_per_atom": 85, "cohesive_energy_eV_per_atom": 2.98, "band_gap_eV": 0.0, "states_at_fermi_level_per_eV_per_atom": 0.35, "unenhanced_sommerfeld_coefficient_mJ_per_K2_per_mol_of_atoms": 0.83, "density_g_per_cm3": 8.13, "volume_Å3_per_atom": 19.26, "magnetic_order": "none", "dimensions_of_bonding": 3, "is_polar": false, "nearest_neighbours_Å": {"Cu–In": 2.71}, "neighbours": {"Cu": "8 In at 2.71 to 2.82 Å and 3 Cu at 3.10 Å", "In1": "6 Cu at 2.73 Å and 6 In at 3.24 Å", "In2": "5 Cu (1 at 2.71, 1 at 2.77 and 3 at 2.82 Å) and 6 In (3 at 3.07 and 3 at 3.24 Å)"}, "lowest_mixture_of_other_formulas": [{"formula": "CuIn2", "space_group": "Fm-3m", "share_of_atoms": 0.6, "formation_energy_eV_per_atom": -0.078, "structure_is_by_analogy": true}, {"formula": "CuIn", "space_group": "P6/mmm", "share_of_atoms": 0.4, "formation_energy_eV_per_atom": -0.061, "structure_is_from": "Alexandria"}], "energy_above_that_mixture_meV_per_atom": 85}, "notes_on_the_results": {"notes": ["The relaxed crystal is itself among the listed phases, one built by analogy with a form of Cu₂Al₃.", "No lower state came from starting with parallel spins."]}, "run_times": {"relaxation_and_ground_state": ["The learned potential PET-MAD, first guess at the structure, which DFT may not use (5 atoms): 15 s on 4 vCPUs (Intel Xeon).", "r²SCAN single point, 5 runs (5 atoms): from 3 s (448 k-points, light settings) to 13 s (448 k-points, spin-polarised, light settings) on 4 vCPUs, summing to 30 s.", "r²SCAN relaxation (5 atoms, 525 k-points, 5 steps): 19 s on 4 vCPUs (Intel Xeon Platinum 8375C).", "r²SCAN single point with band energies (5 atoms, 525 k-points, bands at 231 k-points): 9 s on 4 vCPUs (AMD EPYC).", "Together these used 4.9 vCPU-minutes."]}}